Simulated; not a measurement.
{"formula": "NiRh2", "space_group": "Immm", "property": "magnetic ordering temperature, exchange couplings and magnons", "method": {"name": "r²SCAN linear response, with a classical Monte Carlo", "program": "The DFT code and UppASD 6.0.2"}, "notes": ["The spins are turned slightly, with all the electrons free to relax, and the energy is mapped on E = −Σ J e·e over pairs of unit vectors, so a positive J favours parallel spins.", "The model leaves out anisotropy, which can hold a collinear order against a small gain.", "The Curie–Weiss temperature is much rougher than an ordering temperature, and can have the wrong sign where couplings compete.", "A coupling's neighbours are the number of such pairs that an atom of its first site has, on average.", "The remaining notes are on the crystal's structure and ground state.", "r²SCAN can give a metal moments that are too large, or that the real one lacks, and can choose the wrong order."], "caution": "Some of these results are doubtful; see the notes after them.", "structure": {"cell": {"a": 2.654, "b": 3.685, "c": 7.88}, "sites": [["Ni", "2a", 0, 0, 0], ["Rh", "4i", 0, 0, 0.3353]], "relaxed_in": "r²SCAN", "starting_structure": "a calculated one, made by putting other elements into a structure from the Materials Project or the Crystallography Open Database and relaxing it with the learned potential PET-OMat"}, "values": {"curie_temperature_K": null, "mean_field_temperature_K": null, "curie_weiss_temperature_K": 355, "model_keeps_the_order": false, "magnon_bandwidth_meV": null, "mean_spins_with_what_they_induce_μB": {"Ni": 0.76, "Rh": 0.48}, "chief_couplings": [{"pair": "Rh–Rh", "distance_Å": 2.6, "neighbours": 1, "J_meV": 13.1}, {"pair": "Rh–Rh", "distance_Å": 2.64, "neighbours": 4, "J_meV": 7.1}, {"pair": "Rh–Rh", "distance_Å": 2.65, "neighbours": 2, "J_meV": 4.7}, {"pair": "Ni–Rh", "distance_Å": 2.62, "neighbours": 8, "J_meV": 9.2}, {"pair": "Ni–Rh", "distance_Å": 2.64, "neighbours": 2, "J_meV": 8.8}, {"pair": "Ni–Rh", "distance_Å": 5.25, "neighbours": 8, "J_meV": -4.0}, {"pair": "Ni–Ni", "distance_Å": 2.65, "neighbours": 2, "J_meV": 11.6}, {"pair": "Ni–Ni", "distance_Å": 4.55, "neighbours": 8, "J_meV": 3.5}, {"pair": "Ni–Ni", "distance_Å": 4.55, "neighbours": 4, "J_meV": 1.9}, {"pair": "Ni–Ni", "distance_Å": 7.87, "neighbours": 8, "J_meV": -3.9}, {"pair": "Ni–Ni", "distance_Å": 7.87, "neighbours": 2, "J_meV": -2.5}]}, "ground_state": {"method": "r²SCAN", "program": "dft", "energy_above_hull_meV_per_atom": 41, "magnetic_order": "ferromagnetic"}, "notes_on_the_results": {"notes": ["In this calculation it is a metal.", "All of one atom's couplings add up to: Ni +108, Rh +82.6 meV. The model fades them out between 12 and 24 Å, and each sum is of the faded ones, though the chief couplings are given whole.", "Cooled in UppASD, the model ends in a spiral with a period of about 13 Å, 1.8 meV per spin below this order. That gain is 3.8% of the cooled state's energy. In that state the Ni–Rh pairs at 5.25 Å that are parallel in this order have a mean cosine of +0.31, and the Ni–Ni pairs at 7.87 Å that are parallel in this order have a mean cosine of −0.05.", "In a classical Monte Carlo (UppASD) the cooled state orders at 248 K, against 390 K in mean field. Since that state isn't the collinear order that was calculated, neither of its temperatures is given as a value. Couplings from small turns may not hold so far from the calculated order, so they suggest only that turning some spins would lower it. Moments this small change their size as they turn, which the model leaves out, so the temperatures may be wrong by a factor of two or more.", "The response is on a k-mesh of 3,087 points, with a smearing of 0.1 eV.", "A metal's distant couplings converge slowly. In our test on 142 metals of up to 16 atoms, by the force theorem, a k-mesh 1.5 times as fine, with the couplings faded out by 36 Å, changed the mean-field temperature by a median 1%. It changed those stiffnesses and magnon speeds that we would give as values by a median 3%, and one in ten by over 14%, and it reversed the order's stability against small turns in 9 of the metals."]}, "run_times": {"this_property": ["r²SCAN single point (3 atoms, 432 k-points, spin-polarised, light settings): 8 s on 4 vCPUs (AMD EPYC).", "r²SCAN single point with exchange couplings (3 atoms, 3,087 k-points, spin-polarised): 14 min on 8 vCPUs (Intel Xeon).", "UppASD, classical Heisenberg Monte Carlo temperature scan with the model's ground state (3 spins and 6,752 couplings per cell, supercells of some thousands of spins): 26 min on 4 vCPUs (AMD EPYC).", "Together these used 3.7 vCPU-hours."]}}